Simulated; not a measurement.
{"title": "Si₂H₆(g) + Cl* → SiH₃* + SiH₃Cl(g), at a surface Ge atom on Cl-covered Ge(110)", "sort": "exchange with a surface group", "process": "epitaxy on Ge from the vapour, or its doping, pretreatment or contamination", "equation": "Si₂H₆(g) + Cl* → SiH₃* + SiH₃Cl(g)", "surface": "Cl-covered Ge(110): unreconstructed. Each dangling bond bears Cl. That layer is crowded, so taking an atom from it also relieves strain. The site is a surface Ge atom. In the equation, * marks a group on the surface.", "molecules": ["disilane"], "series": [{"series": "exchange with a surface group, as the reaction changes (crystal: Ge; face: (110); cover of the other sites: Cl; at a surface Ge atom)", "what_changes": "the reaction", "here": "Si₂H₆(g) + Cl* → SiH₃* + SiH₃Cl(g)"}, {"series": "exchange with a surface group, as the crystal changes (reaction: Si₂H₆(g) + Cl* → SiH₃* + SiH₃Cl(g); face: (110); cover of the other sites: Cl)", "what_changes": "the crystal", "here": "Ge, at a surface Ge atom"}, {"series": "exchange with a surface group, as the face changes (reaction: Si₂H₆(g) + Cl* → SiH₃* + SiH₃Cl(g); crystal: Ge; cover of the other sites: Cl; at a surface Ge atom)", "what_changes": "the face", "here": "(110)"}], "method": {"slab": "The slab has 5 atomic layers, and was built at the bulk's r²SCAN+rVV10 lattice constants. Its lowest layer is held, as is the underside's ending of H. The top's reconstruction and cover were chosen, and weren't tested against others. For this record DFT relaxed all but the 24 held atoms of the slab's 84 (Ge₆₀H₁₂Cl₁₂), in a periodic cell of 12.00 by 11.31 Å at 90° (1.36 nm²) that is 30 Å high.", "dft": "Plane-wave PAW DFT in our DFT code, with a cutoff of 510 eV (around which the plane waves fade out), a 2×2 mesh of k-points shifted from Γ by 0.5 and 0.5 of a step, Gaussian smearing of 0.02 eV and a dipole correction. Each gas is one molecule in a box, at the same cutoff. Structures were converged on r²SCAN+rVV10's own forces, to 0.03 eV/Å unless a doubt says otherwise, by our optimiser, in which a learned potential only chooses the next point. Each energy is then a single point with a search for lower electronic states, magnetic ones included. The values in HSE06-D3(BJ), rev-vdW-DF2, RPBE and ωB97M-V are such single points on r²SCAN+rVV10's structures, and not those methods' own minima or saddles. RPBE has no dispersion term, so can put a state that dispersion binds, as it does a large adsorbed molecule, far too high.", "search": "Paths were searched with the potential PET-MAD (PET-MAD-S 1.6, learned from r²SCAN without spin), with D3(BJ) added. From 1 choice of reacting atoms it relaxed 336 poses with the bonds half made, tried to climb from 56 of them to saddles, and drove the bonds from 78 other starts, and found 2 paths, repeats included. 2 of the lowest paths were then tried in DFT. A path, or another reaction altogether, may exist.", "zero_point_terms": "They are harmonic, from the vibrations of 13 atoms at and around the reacting bonds, with all the others held. Each is for r²SCAN+rVV10's own states, and needn't suit a method whose value is between others.", "warnings": "The optimiser's points go through the program's interface for dynamics, which can warn of a trajectory's energy whenever the search jumps to an unrelated structure. A real change of electronic state at a given structure shows against its single point, and is then listed as a doubt."}, "known_errors": ["This sort of step hasn't been checked against measurements. Where 17 of our saddles' energies from the gas were set against experiments, mostly for small molecules on silicon and metals, r²SCAN+rVV10 was off by 0.38 eV on average (70% of their mean size), and too low in 16. On the same structures the error was 0.30 eV (55%) in rev-vdW-DF2, 0.28 eV (51%) in RPBE.", "In 94 random steps of this kind, a second search with two to four times the tries found a path more than 0.1 eV lower, or one with no barrier, in 6, where barriers averaged 1.0 eV. Six slower ones hadn't ended, and neither search can find a mechanism that wasn't among its routes.", "On our structures, mostly of non-metals, VASP's single points repeated 133 of r²SCAN+rVV10's barriers to 0.008 eV on average (1% of their mean size), and 159 reaction energies to 0.012 eV (1%). A finer k-mesh moved such values by under 0.01 eV on average (under 1%), and by 0.17 eV at most.", "Energies are electronic ones, extrapolated to no smearing, with no zero-point, thermal or entropy terms and no spin–orbit coupling. They hold for this slab and coverage, and the slab's size wasn't varied for this case."], "reacting_bonds": {"where_the_product's_search_began": "the two bonds swap partners", "bonds_to_form": ["Si85–Ge8", "Si86–Cl83"], "bonds_to_break": ["Si85–Si86", "Ge8–Cl83"]}, "outcome": "No path for this step was found, so the barrier is unknown. One search ended thus: “A fragment took another site first.” The product is the lowest that a separate search with the potential found, relaxed by DFT.", "values": [{"quantity": "barrier", "definition": "No path was found.", "eV": null}, {"quantity": "adsorption energy", "definition": "The energy of the adsorbed complex less that of the reactants apart. It's negative where the gas binds, before it reacts. Only places near the reacting sites were searched.", "eV": {"r²SCAN+rVV10": -0.29, "HSE06-D3(BJ)": -0.29, "rev-vdW-DF2": -0.37, "RPBE": 0.12, "ωB97M-V": -0.31}, "agreement": "The slab's 4 methods with dispersion agree on the sign, and span 0.08 eV, or 28% of r²SCAN+rVV10's value. RPBE, without dispersion, has the opposite sign to r²SCAN+rVV10.", "zero_point_term_to_add_eV": {"r²SCAN+rVV10": 0.01}}, {"quantity": "reaction energy", "definition": "The energy of the products apart less that of the reactants apart. It's negative where the step releases energy.", "eV": {"r²SCAN+rVV10": -0.84, "HSE06-D3(BJ)": -0.8, "rev-vdW-DF2": -0.93, "RPBE": -0.62, "ωB97M-V": -0.96}, "agreement": "The slab's 4 methods with dispersion agree on the sign, and span 0.16 eV, or 19% of r²SCAN+rVV10's value. RPBE, without dispersion, has the same sign as r²SCAN+rVV10.", "zero_point_term_to_add_eV": {"r²SCAN+rVV10": 0.05}}], "states": {"about": "All of these are r²SCAN+rVV10's, unless a key names another method. An atom's number is its place in the cell, and a bonded neighbour is any atom within about 1.3 times the sum of the covalent radii, which at a saddle can be a mere contact. Energies count from the surface before the step, with any arriving gas far away. Stiff vibrations are the harmonic ones above 1300 cm⁻¹, of the atoms around the reacting bonds alone. Bader's charges are left out where their basins were doubtful, and on a slab with covalent bonds between like atoms, where their signs can mislead. Löwdin's are on another scale, and are too positive by the electrons that their orbitals miss, as their mean shows. A slab's gap and edges are those of the whole thin slab at its k-points, surface states and underside included, so they aren't the material's own. Those points omit Γ, so they can overstate even the slab's gap, and serve only to compare states. Where a molecule has no bound empty level, its LUMO is a state of its box. The dipole is the whole cell's, and is positive where its positive end is on top.", "in_order": [{"state": "the surface before the step", "is": "a minimum", "lengths_Å": {"Ge8–Cl83": 2.14}, "bonded_neighbours_Å": {"Ge8": "Cl83 2.14, Ge5 2.41, Ge4 2.41, Ge20 2.43", "Cl83": "Ge8 2.14"}, "loewdin_charges_e": {"Ge8": 0.3, "Cl83": -0.18, "mean of all atoms": 0.03}, "gap_eV": {"r²SCAN+rVV10": 1.99, "HSE06-D3(BJ)": 2.4}, "band_edges_from_the_vacuum_eV": {"r²SCAN+rVV10": {"highest_filled": -6.7, "lowest_empty": -4.71}, "HSE06-D3(BJ)": {"highest_filled": -6.96, "lowest_empty": -4.56}}, "dipole_e_Å": -1.37}, {"state": "the arriving gas", "is": "a molecule of Si₂H₆", "lengths_Å": {"Si85–Si86": 2.34}, "stiff_vibrations_per_cm": [2209, 2214, 2215, 2216, 2224, 2225], "bonded_neighbours_Å": {"Si85": "H90 1.48, H91 1.48, H92 1.48, Si86 2.34", "Si86": "H89 1.48, H88 1.48, H87 1.48, Si85 2.34"}, "loewdin_charges_e": {"Si85": 0.4, "Si86": 0.4, "mean of all atoms": 0.05}, "homo_lumo_gap_eV": {"r²SCAN+rVV10": 7.19, "HSE06-D3(BJ)": 7.45}}, {"state": "the adsorbed complex", "is": "a minimum off the path, the lowest that was found with the gas whole, which may lie at another site", "energy_eV": -0.29, "lengths_Å": {"Si85–Si86": 2.34, "Si86–Cl83": 3.81, "Si85–Cl83": 3.86}, "stiff_vibrations_per_cm": [2202, 2206, 2211, 2213, 2223, 2227], "bonded_neighbours_Å": {"Cl83": "Ge8 2.14", "Si85": "H91 1.48, H92 1.49, H90 1.49, Si86 2.34", "Si86": "H89 1.48, H87 1.49, H88 1.49, Si85 2.34"}, "loewdin_charges_e": {"Cl83": -0.19, "Si85": 0.39, "Si86": 0.38, "mean of all atoms": 0.03}, "gap_eV": {"r²SCAN+rVV10": 1.91, "HSE06-D3(BJ)": 2.31}, "dipole_e_Å": -1.4}, {"state": "the surface after the step", "is": "a minimum", "lengths_Å": {"Si85–Ge8": 2.43}, "stiff_vibrations_per_cm": [2248, 2277, 2311], "bonded_neighbours_Å": {"Ge8": "Ge5 2.43, Ge4 2.43, Ge20 2.47, Si85 2.43", "Si85": "H91 1.47, H92 1.48, H90 1.48, Ge8 2.43"}, "loewdin_charges_e": {"Ge8": -0.02, "Si85": 0.51, "mean of all atoms": 0.03}, "gap_eV": {"r²SCAN+rVV10": 1.89, "HSE06-D3(BJ)": 2.29}, "band_edges_from_the_vacuum_eV": {"r²SCAN+rVV10": {"highest_filled": -6.41, "lowest_empty": -4.52}, "HSE06-D3(BJ)": {"highest_filled": -6.64, "lowest_empty": -4.35}}, "dipole_e_Å": -1.16}, {"state": "the leaving gas", "is": "a molecule of SiH₃Cl", "lengths_Å": {"Si86–Cl83": 2.05}, "stiff_vibrations_per_cm": [2247, 2256, 2257], "bonded_neighbours_Å": {"Cl83": "Si86 2.05", "Si86": "H87 1.48, H88 1.48, H89 1.48, Cl83 2.05"}, "loewdin_charges_e": {"Cl83": -0.26, "Si86": 0.8, "mean of all atoms": 0.06}, "homo_lumo_gap_eV": {"r²SCAN+rVV10": 7.31, "HSE06-D3(BJ)": 7.87}}]}, "structures": {"about": "Positions in Å of the reacting groups and the atoms that hold them, with the vacuum along +z. The slab is periodic in its plane, so two bonded atoms may be printed a cell apart. The minima and saddles are r²SCAN+rVV10's.", "the surface before the step": "Ge4 2.00 4.28 15.14; Ge5 6.00 4.28 15.14; Ge8 4.00 5.62 15.14; Ge20 4.00 7.09 13.20; Cl83 4.00 6.48 17.10", "the surface after the step": "Ge4 2.09 4.31 15.07; Ge5 5.91 4.32 15.09; Ge8 3.99 5.77 15.41; Ge20 3.99 7.06 13.30; Si85 4.07 6.16 17.81; H90 3.07 5.19 18.30; H91 3.77 7.52 18.26; H92 5.44 5.75 18.19"}, "run_times": ["relaxations with the learned potential PET-MAD and D3(BJ) (84 atoms): 39 s on 8 vCPUs (AMD EPYC).", "search for the step's paths with the learned potential PET-MAD and D3(BJ), 2 runs (92 atoms): 3,942 to 9,633 s each on 16 vCPUs (Intel Xeon).", "r²SCAN+rVV10 relaxation in our DFT code, with the learned potential PET-MAD choosing the steps, 8 runs (84 to 92 atoms): 69 to 344 s each on 16 vCPUs (AMD EPYC, Intel Xeon).", "r²SCAN+rVV10 single point in our DFT code, with a search for lower electronic states, 8 runs (84 to 92 atoms): 143 to 688 s each on 16 vCPUs (AMD EPYC, Intel Xeon, Intel Xeon 6975P-C).", "r²SCAN+rVV10 relaxation of a molecule in our DFT code, with the learned potential PET-MAD choosing the steps, 2 runs (5 to 8 atoms): 16 to 34 s each on 8 vCPUs (AMD EPYC, Intel Xeon).", "r²SCAN+rVV10 single point of a molecule in our DFT code, with a search for lower electronic states, 2 runs (5 to 8 atoms): 25 to 45 s each on 8 vCPUs (AMD EPYC, Intel Xeon).", "r²SCAN+rVV10 search for saddles and their ends in our DFT code, with the learned potential PET-MAD choosing the steps, 2 runs (92 atoms): 2,621 to 16,740 s each on 16 vCPUs (AMD EPYC, Intel Xeon).", "search for the lowest product with the learned potential PET-MAD and D3(BJ) (92 atoms): 225 s on 16 vCPUs (AMD EPYC).", "rev-vdW-DF2 single point of a molecule in our DFT code, with a search for lower electronic states, 2 runs (5 to 8 atoms): 11 to 36 s each on 8 vCPUs (AMD EPYC, Intel Xeon).", "RPBE single point of a molecule in our DFT code, with a search for lower electronic states, 2 runs (5 to 8 atoms): 6 to 26 s each on 8 vCPUs (AMD EPYC, Intel Xeon).", "HSE06-D3(BJ) single point of a molecule in our DFT code, with a search for lower electronic states, 2 runs (5 to 8 atoms): 13 to 48 s each on 8 vCPUs (AMD EPYC, Intel Xeon).", "ωB97M-V single point of a molecule in our DFT code, with a search for lower electronic states, 2 runs (5 to 8 atoms): 54 to 204 s each on 8 vCPUs (AMD EPYC, Intel Xeon).", "rev-vdW-DF2 single point in our DFT code, with a search for lower electronic states, 6 runs (84 to 92 atoms): 87 to 160 s each on 16 vCPUs (AMD EPYC, Intel Xeon 6975P-C).", "RPBE single point in our DFT code, with a search for lower electronic states, 6 runs (84 to 92 atoms): 72 to 252 s each on 16 vCPUs (AMD EPYC, AMD EPYC 9755, Intel Xeon 6975P-C).", "HSE06-D3(BJ) single point in our DFT code, with a search for lower electronic states, 2 runs (84 atoms): 20 to 21 s each on one H200.", "ωB97M-V single point in our DFT code, with a search for lower electronic states, 2 runs (84 atoms): 62 to 66 s each on one H200.", "HSE06-D3(BJ) single point in our DFT code, with a search for lower electronic states, 4 runs (87 to 92 atoms): 25 to 31 s each on one H100.", "ωB97M-V single point in our DFT code, with a search for lower electronic states, 4 runs (87 to 92 atoms): 66 to 79 s each on one H100.", "r²SCAN+rVV10 force constants by finite differences in our DFT code, 6 runs (84 to 92 atoms): 479 to 1,745 s each on 16 vCPUs (AMD EPYC, Intel Xeon).", "r²SCAN+rVV10 force constants by finite differences in our DFT code, 2 runs (5 to 8 atoms): 80 to 199 s each on 8 vCPUs (AMD EPYC, Intel Xeon)."]}